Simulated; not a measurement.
{"formula": "AlP", "space_group": "F-43m", "property": "sound speeds, the Debye temperature, and rough estimates of the thermal conductivity", "method": {"name": "Christoffel's equation for sound, starting from the crystal as relaxed in r²SCAN", "program": "dft", "run_in": "r²SCAN", "by_quantity": ["Debye temperature, longitudinal speed of sound, transverse speed of sound: r²SCAN, from the elastic constants"], "in_general": "The elastic constants, from strained cells in the ground state's own method, give the speeds and the Debye temperature. Cahill's model gives the conductivity of a glass, and Slack's formula a rough one for the crystal, with no scattering calculated and the anharmonicity guessed from Poisson's ratio. In our test on 51 measured crystals, with r²SCAN's elastic constants, Slack's was typically off by a factor of 2.6, either way. The ground state's own program gives the stresses. Our own scripts fit the elastic constants to them, and apply the published formulas."}, "values": {"longitudinal_sound_speed_of_a_polycrystal_in_km/s": 8.25, "shear_sound_speed_of_a_polycrystal_in_km/s": 4.69, "Debye_mean_of_the_sound_speeds_in_km/s": 5.18, "highest_sound_speed_in_any_direction_in_km/s": 8.76, "lowest_sound_speed_in_any_direction_in_km/s": 3.87, "acoustic_impedance_of_a_polycrystal_in_MRayl": 19.3, "Debye_temperature_from_the_elastic_constants_in_K": 563, "least_lattice_thermal_conductivity_at_300_K_by_Cahill's_model_in_W/(m_K)": 1.06, "lattice_thermal_conductivity_at_300_K_by_Slack's_formula_in_W/(m_K)": 39.3}, "structure": {"cell": {"a": 5.479}, "sites": [["Al", "4a", 0, 0, 0], ["P", "4c", 0.25, 0.25, 0.25]], "relaxed_in": "r²SCAN", "starting_structure": "a measured one from the Crystallography Open Database"}, "notes_on_the_results": {"notes": ["Sound, from the elastic constants by the DFT code's r²SCAN: in a polycrystal 8.25 km/s lengthwise and 4.69 in shear, from a bulk modulus of 90.3 GPa, a shear modulus of 51.6 GPa and a density of 2.34 g/cm³. Its acoustic impedance is 19.3 MRayl.", "The three waves' speeds in km/s are 7.65, 5.34 and 5.34 along a. Over all directions they range from 3.87 to 8.76.", "Debye temperature: 563 K, from a mean speed of 5.18 km/s, which is over the single crystal's directions and weights the slowest waves most.", "Cahill's model gives 1.06 W/(m K) at 300 K for the conductivity that its lattice would have as a glass, which is roughly the least that it could have.", "Slack's formula gives 39 W/(m K) at 300 K, for 2 atoms in the primitive cell and a Grüneisen parameter of 1.55, which is only guessed from Poisson's ratio, 0.26. No scattering of phonons was calculated."]}, "run_times": {"this_calculation": ["r²SCAN relaxation in a fixed cell for the elastic constants, 2 runs (2 atoms, 432 k-points, 3 steps): 2 to 3 s each on 4 vCPUs (AMD EPYC)."]}}